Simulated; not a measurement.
{"material": "amorphous Ge₃₇Sb₂₇S₃₆", "family": "infrared chalcogenide glasses", "design": {"base": "S", "second": "Sb", "second_percent": 27, "third": "Ge", "third_percent": 37, "fourth": null, "fourth_percent": 0}, "nominal_atomic_percent": {"Ge": 37.0, "S": 36.0, "Sb": 27.0}, "method": "A learned potential (a NEP) cooled 6 melts of about 100 atoms (starting temperature 1200 K) at 0.7 K/ps, under 0.3 GPa, and another, PET-MAD, annealed them. r²SCAN+rVV10 then relaxed each glass's atoms and volume at 0 K. The melts were cooled under a load, which was chosen to bring six trial glasses near their measured densities. So fast a quench leaves more disorder than a real glass has, and the composition may really crystallise or unmix. VASP then calculated the cells in r²SCAN+rVV10 at one k-point, without spin. A cell counts as relaxed if no force is over 0.15 eV/Å. A learned potential proposes how the ions follow a strain or a field, and directions in which it slides are pinned. That can leave one cell's modulus a fifth too high. The moduli are Voigt's averages, an upper bound. Neighbours are counted within 0.4 Å of the sum of their covalent radii but not across four-membered rings, and their means are over the atoms. The mean bond length averages each kind of bond's median. The formation energy is from the elements' crystals and molecules, whose runs had their own cutoff and k-meshes, with no correction. The electrons' responses are plain r²SCAN's. The spectrum is of independent electrons on a finer mesh, with the empty bands raised by HSE06's shift. Tauc's line is fitted where α is 100,000 to 400,000 per cm. The index is at 1550 nm, from that spectrum alone. The index leaves out the defects' absorption, below the Tauc gap or under 0.25 eV in r²SCAN. A nearly gapless cell's index can be a fifth from the others'.", "check_against_measurements": {"summary": "Against measurements on chalcogenide films and glasses, this method's mean error, and its root-mean-square error in a change, were: density 3% low and 4% (32 cases, and 1 with no value); Young's modulus 14% low and 20% (32 cases); index 7% high and 11% (18 cases); dielectric constant κ 4% high and 24% (8 cases, and 2 with no value); Tauc gap 22% low and 29% (27 cases). Over amorphous materials of all sorts, they were 1% high and 2% for 50 bond lengths, and 1% high and 13% for 53 coordination numbers. Between like materials the Tauc gap did no better than predicting no change. There were too few cases to judge dielectric constant κ. No formation energy or thermal conductivity was compared.", "properties": {"density": {"bar": "met", "least_change_taken_as_resolved": "10%"}, "Young's modulus": {"bar": "missed, with an error in a change of 20%, against a bar of 13% and 44% for predicting no change", "least_change_taken_as_resolved": "22%"}, "refractive index": {"bar": "missed, with an error in a change of 11%, against a bar of 3.5% and 22% for predicting no change", "least_change_taken_as_resolved": "13%"}, "mean bond length": {"bar": "missed, with an error in a change of 2.7% among films, against a bar of 2% and 22% for predicting no change", "least_change_taken_as_resolved": "4%"}, "mean coordination number": {"bar": "missed, with an error in a change of 13% (15% among films), against a bar of 10% and 69% for predicting no change", "least_change_taken_as_resolved": "17%"}}, "failed": {"Tauc gap, between like materials": "an error in a change of 29%, against a bar of 9% and 24% for predicting no change"}}, "remarks": ["Tauc's line is fitted to the cells' mean r²SCAN spectrum of independent electrons, raised by that much, where α is 100,000 to 400,000 cm⁻¹."], "density_g_per_cm3": {"mean": 4.505, "standard_error": 0.021, "cells": 6}, "youngs_modulus_gpa": {"mean": 34.591, "standard_error": 0.813, "cells": 6}, "refractive_index": {"mean": 4.124, "standard_error": 0.141, "cells": 4}, "tauc_gap_ev": {"mean": 0.667, "standard_error": 0.208, "cells": 4}, "mean_coordination": {"mean": 3.067, "standard_error": 0.014, "cells": 6}, "mean_bond_length_angstrom": {"mean": 2.51, "standard_error": 0.001, "cells": 6}, "formation_energy_ev_per_atom": {"mean": -0.066, "standard_error": 0.002, "cells": 6}, "reuss_lower_bound_on_youngs_modulus_gpa": 32.202, "neighbours": {"Ge": {"Ge": {"number": 1.126, "median_distance_angstrom": 2.51}, "S": {"number": 1.784, "median_distance_angstrom": 2.296}, "Sb": {"number": 0.896, "median_distance_angstrom": 2.704}}, "S": {"Ge": {"number": 1.833, "median_distance_angstrom": 2.296}, "Sb": {"number": 0.384, "median_distance_angstrom": 2.507}}, "Sb": {"Ge": {"number": 1.228, "median_distance_angstrom": 2.704}, "S": {"number": 0.512, "median_distance_angstrom": 2.507}, "Sb": {"number": 1.444, "median_distance_angstrom": 2.903}}}, "spectrum": {"note": "Near and below the gap it includes the defect states that so fast a quench leaves.", "photon_energy_ev": [0.2, 0.7, 1.2, 1.7, 2.2, 2.7, 3.2, 3.7], "epsilon_2": [0.0, 7.458, 5.731, 8.027, 10.335, 12.004, 12.626, 12.582]}, "notes_on_the_results": {"remarks": ["Cell 1 gave no response to a field. Its Born charges missed their sum rule by over 0.1 e an atom, as a stalled run's can, and it is left out.", "Cell 3 gave no response to a field. Its ε∞ was very uneven or far too large, as a level in the gap can make it, and is left out.", "Cell 4 gave no response to a field. Its gap in r²SCAN is under 0.25 eV, which is too narrow for a finite field.", "HSE06's highest filled and lowest empty levels at Γ, which may be a defect's, lie 0.91, 0.93, 0.73, 0.65 eV apart in the cells. It puts the six levels on each side of the gap 0.32 eV further apart, on average, than r²SCAN does.", "The cells' own indices are 4.404, 3.854, 3.968, 4.316, and those cells' mean density is 4.491 g/cm³.", "These cells' mean spectrum absorbs at the index's wavelength (α is about 60,000 cm⁻¹), so that figure is the real part."]}, "run_times": ["melt and quench on a learned NEP in LAMMPS, and an anneal on PET-MAD-S 1.6, 6 runs (97 to 103 atoms): 1,452 to 1,551 s each on 4 vCPUs (AMD EPYC).", "r²SCAN+rVV10 relaxation in VASP, 6 runs (97 to 103 atoms): 533 to 1,646 s each on 16 vCPUs (AMD EPYC, Intel Xeon).", "r²SCAN response to a field in VASP, 3 runs (97 to 103 atoms): 1,510 to 6,209 s each on 16 vCPUs (AMD EPYC, Intel Xeon).", "r²SCAN+rVV10 elastic constants in VASP, 6 runs (97 to 103 atoms): 759 to 1,721 s each on 16 vCPUs (AMD EPYC, Intel Xeon).", "HSE06 levels in VASP, 4 runs (97 to 103 atoms): 152 to 240 s each on 16 vCPUs (AMD EPYC, Intel Xeon).", "r²SCAN optical spectrum in VASP, 4 runs (97 to 103 atoms): 553 to 773 s each on 16 vCPUs (AMD EPYC).", "r²SCAN+rVV10 force constants in VASP, 2 runs (97 to 103 atoms): 364 to 569 s each on 16 vCPUs (AMD EPYC, Intel Xeon).", "r²SCAN response to a field in VASP, with no result: 98 s on 16 vCPUs (AMD EPYC)."]}